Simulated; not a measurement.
{"formula": "AgPb(BF4)F2", "space_group": "P1", "property": "effective masses", "method": {"name": "r²SCAN+rVV10 without spin–orbit coupling or phonons, as the bare bands' conductivity masses, averaged over each edge's carriers at 300 K", "program": "The DFT code and BoltzTraP2 26.3.1"}, "notes": ["A carrier's mass is the harmonic mean over directions.", "The distance to the next band is the least at one k-point, among the states within 0.1 eV of the edge.", "Spin–orbit coupling on its heavy atoms can change the masses markedly.", "Coordinates of k are in the reciprocal axes of the conventional cell.", "The remaining notes are on the crystal's structure and ground state.", "r²SCAN+rVV10 puts Cu's and Ag's filled d levels too high, so such a compound's gap is typically 1 to 2 eV too narrow, and can close.", "With spin–orbit coupling a gap in r²SCAN+rVV10 is usually too narrow, so it needn't be nearer the real one than the gap without."], "caution": "Some of these results are doubtful; see the notes after them.", "structure": {"cell": {"a": 4.401, "b": 4.971, "c": 6.885, "alpha": 68.86, "beta": 72.73, "gamma": 89.51}, "sites": [["Ag", "1a", 0, 0, 0], ["Pb", "1a", 0.7179, 0.2703, 0.4635], ["B", "1a", 0.5657, 0.5317, 0.9497], ["F", "1a", 0.138, 0.173, 0.6233], ["F", "1a", 0.3457, 0.4394, 0.1617], ["F", "1a", 0.5199, 0.3491, 0.8452], ["F", "1a", 0.5281, 0.8172, 0.8305], ["F", "1a", 0.7761, 0.8706, 0.3595], ["F", "1a", 0.8749, 0.5197, -0.0319]], "relaxed_in": "r²SCAN+rVV10", "starting_structure": "a calculated one from the Alexandria database"}, "values": {"electron_mass_mₑ": 1.2, "electron_masses_by_direction_mₑ": {"at 15° from a": 0.94, "at 7° from [11−1]": 1.1, "at 16° from b": 1.8}, "electron_density_of_states_mass_mₑ": 1.2, "effective_density_of_conduction_states_at_300_K_per_cm3": 3.3e+19, "conduction_bottom_at": "zone-boundary point k = (0, 0, 0.5)", "distance_to_the_next_conduction_band_eV": 2.08, "hole_mass_mₑ": 6.5, "hole_masses_by_direction_mₑ": {"at 5° from b": 2.5, "at 18° from [01−1]": 27, "at 8° from the normal to the bc plane": 38}, "hole_density_of_states_mass_mₑ": 11, "effective_density_of_valence_states_at_300_K_per_cm3": 8.7e+20, "valence_top_at": "zone-boundary point k = (0, 0.5, 0)", "distance_to_the_next_valence_band_eV": 0.58}, "ground_state": {"method": "r²SCAN+rVV10", "program": "dft", "energy_above_hull_meV_per_atom": 60, "magnetic_order": "none"}, "notes_on_the_results": {"on_the_method": {"known_error": "We have no test on bands as narrow as its holes', whose masses depend strongly on the functional, and whose real carriers often hop as small polarons."}}, "run_times": {"this_property": ["r²SCAN+rVV10 single point with band energies, 5 runs (9 atoms, 84 k-points): from 6 s (bands at 211 k-points) to 18 s (bands at 320 k-points) on 16 vCPUs, summing to 57 s.", "BoltzTraP2, band interpolation and Boltzmann transport (9 atoms, 2 bands, 690 irreducible k-points): 12 s on 4 vCPUs (Intel Xeon).", "Together these used 16 vCPU-minutes."]}}